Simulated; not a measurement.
{"formula": "Ca3BiN", "space_group": "Pm-3m", "property": "barrier to an ion's migration", "of": {"ion": "Ca", "charge": 2, "mechanism": "interstitial", "path": "the easiest"}, "method": {"name": "r²SCAN in a supercell, on paths from nudged elastic bands in the learned potential PET-MAD", "program": "The DFT code, with UPET 0.3.1 and ASE 3.30 for the paths", "known_error": "For insulators' own interstitials we have compared only four barriers with measurements, and plain r²SCAN was 0.2 to 0.4 eV too low for F in three fluorites, and 0.06 for Ag in AgBr."}, "notes": ["The barrier is the least energy, above the lowest form of one isolated interstitial, at which the hops that were found join into an endless path. The energy to make the interstitial, its binding to other defects, and zero-point motion are left out.", "The supercell has 80 atoms and repeats every 13.8 Å, with the crystal's lattice held. The interstitial is made by adding Ca²⁺, against a uniform background charge, so no polaron goes with it.", "The potential's own figures, the hops' lengths, the neighbours at the saddle and the size corrections come from structures that the learned potential PET-MAD relaxed and DFT didn't. The potential was trained on r²SCAN, and has no notion of charge.", "Each energy has its own size correction, for the strain between the defect and its periodic copies, which the potential finds in a cell of 320 atoms.", "The search follows a limited number of forms and hops, and can miss a lower path.", "Fixed settings of the search for hops, unless a run says otherwise: BFGS relaxes the defect's forms to 0.015 eV/Å or for 150 steps, whichever comes first. Each hop is first relaxed halfway along, in up to 5 of the roomiest ways past the atoms in between. Only hops that may bear on a barrier, and a few more, get a band, by one of those ways. Another way gets one only if its middle lies below that band's top, so a lower way can be missed. A band starts with 5 to 9 images between its ends, and has springs of 1 eV/Å² and the improved tangent. FIRE moves it to 0.3 eV/Å or for 25 steps, and then, with its top image climbing and looser limits for the others, to 0.04 eV/Å or for 80 steps. A band that passes a resting place is split there. A top image that hasn't settled is then moved on its own, by BFGS. A hop is given up if its ends relax to other places, if over 0.12 eV/Å is left on its top image, or if an atom jumps over 2.2 Å between images. In a larger cell BFGS relaxes each form and saddle to 0.01 eV/Å or for 110 steps, with a saddle kept from moving along its unstable mode, or along its band if none is found. It counts as lost there if its fastest atom's distance to one of its 4 nearest neighbours changes by over 0.3 Å. Any band still running 120 minutes into the search is stopped, and so is any relaxation at 180 minutes.", "Fixed settings of the denser bands in PET-MAD: up to 12 hops that still have no saddle, and may decide the easiest path or the barrier that was asked for, get such bands from two starts, and keep the lower. Those have 7 to 35 images between their ends, whatever number the run has set, and springs of 5 eV/Å². FIRE moves them whole for up to 250 steps, and only then do their top images climb, by BFGS. They are given up 220 minutes into the search, and in this potential the search's other two limits on time are 180 minutes longer than usual.", "Fixed settings of DFT's correction of a hop: it takes up to 10 quasi-Newton steps, which start from the potential's force constants and move no atom over 0.2 Å. They end once the next is predicted to change the energy by under 0.02 eV, or 0.06 after the last that is allowed, and that change is added. A saddle whose first forces reach 0.15 eV/Å (rms) is also tested by a step off it, if any step is left.", "The values leave out spin–orbit coupling.", "The remaining notes are on the crystal's structure and ground state.", "The ground state's two gaps alone don't show whether spin–orbit coupling has inverted the bands.", "Without spin–orbit coupling, the gap in r²SCAN of a compound of Pb, Bi or Po can be far wider than the real one, as it is in PbTe and Bi₂Te₃.", "With spin–orbit coupling a gap in r²SCAN is usually too narrow, unless the bands are inverted, so it needn't be nearer the real one than the gap without."], "caution": "Some of these results are doubtful; see the notes after them.", "structure": {"cell": {"a": 4.885}, "sites": [["Ca", "3c", 0, 0.5, 0.5], ["Bi", "1a", 0, 0, 0], ["N", "1b", 0.5, 0.5, 0.5]], "relaxed_in": "r²SCAN", "starting_structure": "a measured one from the Crystallography Open Database"}, "values": {"barrier_eV": 0.35, "path_crosses_the_crystal": "in the bc plane", "hops_calculated_in_DFT": [{"between": "two like forms of the interstitial", "atoms_move_by_Å": [1.66, 1.26, 1.26], "saddle_above_the_lowest_form_eV": 0.35}], "neighbours_of_the_ion_that_moves_farthest": {"at_the_limiting_saddle": "1 N at 2.28 Å and 2 Bi at 2.92 Å", "nearest_other_atom_there": "Ca at 2.70 Å", "nearest_N_there_had_they_not_moved": "2.66 Å"}, "size_correction_in_the_barrier_eV": 0.0, "by_the_learned_potential_alone": {"barrier_eV": 0.32, "energies_along_the_limiting_hop_without_size_correction_eV": [0.01, 0.07, 0.22, 0.31, 0.25, 0.09, 0.01], "limiting_hop_bows_by_Å": 0.0}}, "ground_state": {"method": "r²SCAN", "program": "dft", "energy_above_hull_meV_per_atom": 0, "magnetic_order": "none"}, "notes_on_the_results": {"notes": ["As the potential relaxes it, without DFT, the interstitial is a pair of Ca atoms 2.53 Å apart, in place of one on a site of Ca.", "For the interstitial and the saddle, DFT's energy is that of a structure which the potential relaxed and DFT didn't, since DFT's forces on it were already small.", "On the potential's interstitial and saddle, r²SCAN found forces of 0.04 eV/Å (rms), for which the change from relaxing, under 0.02 eV, was only estimated.", "Of 4 candidate hops, the potential has a finished band for 3. The search dropped 1 of the 4 beforehand, for lying over about 5 eV halfway or for sliding to another resting place. With no correction for the cell's size, it has the limiting hop's top at 0.31 eV. The lowest hop that this calculation left to the potential is one in which the interstitial only turns in place, 2 atoms moving by 1.79 and 1.79 Å, with its top at 0.78 eV.", "Joining hops into one network in all three directions takes 0.75 eV, by a calculation that rests partly on structures which only the potential relaxed.", "In the supercell the potential has 0.31 eV for the saddle that limits its own easiest path, and on the same structures, with no atom moved, a second potential, PET-OMat, has 0.31 eV."]}, "run_times": {"this_property": ["The learned potential PET-MAD, relaxations and nudged elastic bands for an interstitial's hops, then single points of the smaller cell in PET-OMat (81 atoms, at least 3 paths, minima and saddles relaxed again with 321 atoms): 96 s on 16 vCPUs (Intel Xeon).", "The learned potential PET-MAD, finite-difference Hessian to precondition DFT's steps, 2 runs (81 atoms): 1.8 to 1.9 min each on 4 vCPUs (AMD EPYC).", "r²SCAN single point, 2 runs (81 atoms, 4 k-points, charged cell): 34 to 44 s each on 16 vCPUs (Intel Xeon).", "Together these used 61 vCPU-minutes."]}}